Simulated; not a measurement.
{"formula": "CaPdIn", "space_group": "Pnma", "property": "dilute substitutional solute", "of": {"solute": "Sb"}, "method": {"name": "r²SCAN supercell, relaxed in a fixed cell and corrected for its strain", "program": "dft", "known_error": "In pure non-magnetic metals, plain r²SCAN missed 22 measured heats of solution by 0.13 eV on average and up to 0.5, 32 changes of volume by 0.6 Å³ and up to 3.8, with transition metals' the worst, and 18 bindings with a vacancy by 0.07 eV and up to 0.2, and all three heats at saturation were 0.3 to 0.7 eV too high; no compound was checked."}, "notes": ["One atom of Sb took the place of one of In or Pd or Ca in a supercell of 48 atoms that repeats every 11.2 Å, and the atoms were relaxed in the fixed cell. Each of three unlike sites was calculated."], "structure": {"cell": {"a": 7.318, "b": 4.395, "c": 8.444}, "sites": [["Ca", "4c", 0.0323, 0.25, 0.1786], ["Pd", "4c", 0.2697, 0.25, 0.8736], ["In", "4c", 0.1469, 0.25, 0.5623]], "relaxed_in": "r²SCAN", "starting_structure": "a calculated one from the Materials Project"}, "values": {"replaces": "In", "heat_of_solution_from_its_element_eV": -1.25, "chemical_potential_of_the_replaced_atom_for_that_heat_from_its_element_eV": -0.78, "heat_of_solution_at_saturation_eV": 0.48, "change_of_volume_Å3_per_solute_atom": 0.3}, "ground_state": {"method": "r²SCAN", "program": "dft", "energy_above_hull_meV_per_atom": 0, "magnetic_order": "none"}, "notes_on_the_results": {"notes": ["Its heat of solution on In is −1.25 eV, counted from rhombohedral Sb (space group R-3m), so dissolving it gives off heat. That is for the growth of the host that favours the solute most, with a chemical potential, counted from the element at 0 K, of −0.78 eV for In, in equilibrium with solid Ca₂Pd₂In from the Materials Project. The heat would be −0.84 eV on Pd and 0.15 eV on Ca, in the growth that favours each. So those differences needn't be site preferences. The Sb prefers the site of In to that of Pd by 0.41 eV where the host is grown poorest in In or Pd, and the site of In to that of Pd by 0.60 eV where it is poorest in Ca. At saturation the heat on In is 0.48 eV, with chemical potentials, counted from the elements at 0 K, of −1.49 eV for Sb and −0.55 eV for In, in equilibrium with solid CaPd₃In₂ from our own calculations and solid Ca₃PdSb₂ from Alexandria. That heat depends on how stable solid CaPd₃In₂ and solid Ca₃PdSb₂ really are, for which only a predicted structure was used. The higher the heat at saturation, the less dissolves.", "With the Sb on In, relaxing moves the nearest atoms: 4 Pd by 0.03 Å inwards on average; 2 In by 0.05 Å outwards. The Sb ends 0.07 Å off the site, and as nearest neighbours has 4 Pd at 2.75 to 2.79 Å, 2 Ca at 3.33 Å and 2 In at 3.34 Å. By the cell's stress and the host's bulk modulus, each atom of Sb would swell the crystal by 0.3 Å³, or 1% of a mean atom's volume. This state has no moments, and no run started with one on the solute.", "On Pd the Sb would change the volume by +15.6 Å³, and has 4 In at 2.98 to 3.03 Å and 5 Ca at 3.16 to 3.23 Å. On Ca it would change the volume by −6.1 Å³, and has 5 Pd at 2.87 to 3.06 Å, 6 In at 3.39 to 3.56 Å and 2 Ca at 3.56 Å.", "No site between the atoms was calculated. Each cell was relaxed again after the Sb had been pushed 0.3 Å off its place, so that no symmetry could hold it. That gained no more than 0.02 eV. A lower form may still have been missed. Zero-point motion and the entropy of vibrations are left out."]}, "run_times": {"this_property": ["Choice of a supercell: 2 s on 16 vCPUs (AMD EPYC).", "r²SCAN single point, 9 runs: from 18 s (12 atoms, 512 k-points) to 3.5 min (48 atoms, 128 k-points) on 16 vCPUs (AMD EPYC), summing to 13 min.", "r²SCAN relaxation in a fixed cell, 9 runs (48 atoms, 16 k-points): from 39 s (3 steps) to 80 s (6 steps) on 16 vCPUs (AMD EPYC), summing to 8.2 min.", "Together these used 5.7 vCPU-hours.", "Its runs, timed or not, include those on the perfect crystal, but not any shared ones behind its elements' energies and its competing phases."]}}